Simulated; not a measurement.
{"formula": "Sr5Ga4", "space_group": "C2/m", "property": "optical response and colour of a metal", "method": {"name": "r²SCAN", "program": "dft", "known_error": "In our tests on 21 metals, its reflectance near 633 nm missed the measured one by 4 percentage points in the median, but by 19 to 28 in copper, TiN and AuAl₂, and in an earlier test by 38 in VN."}, "notes": ["The spectrum is that of independent particles, without local fields or spin–orbit coupling. The free electrons' damping isn't calculated, but taken as 0.1 eV. The transitions between bands are smeared by 0.1 eV, and their lifetimes, which would smooth peaks and dips, are left out.", "A reflectance is a flat surface's at normal incidence, and the colour is that of its mirror reflection in daylight. They and ε are means over polarisations. The film is free-standing and has that mean ε, and the sunlight is AM1.5G. The sphere is far smaller than the wavelength, and a value for a range is a mean over photon energy.", "The lowest plasmon is taken as the first energy at which ε₁ rises through zero with an ε₂ under 2, or under 5 if that zero is sharp. The strongest peak of energy loss can lie far higher. Over 8 eV ε₁ often grazes zero, so the plasmon can be many eV wide, and another zero could have counted. Its energy hasn't been tested against measurement."], "structure": {"cell": {"a": 11.384, "b": 4.965, "c": 11.23, "beta": 112.09}, "sites": [["Sr", "2a", 0, 0, 0], ["Sr", "4i", 0.1102, 0, 0.3991], ["Sr", "4i", 0.2429, 0, 0.8241], ["Ga", "4i", 0.4078, 0, 0.3848], ["Ga", "4i", 0.4503, 0, 0.1782]], "relaxed_in": "r²SCAN", "starting_structure": "a calculated one from the Alexandria database"}, "values": {"unscreened_plasma_energy_of_free_electrons_eV": 2.07, "least_unscreened_plasma_energy_over_polarisations_eV": 1.6, "polarisation_of_plasmon_and_onset": "in the direction in which the crystal conducts best", "lowest_plasmon_eV": 10.61, "interband_onset_eV": null, "reflectance_percent": {"450 nm": 46, "550 nm": 49, "633 nm": 53, "650 nm": 53}, "permittivity_at_633_nm": {"ε1": -3.1, "ε2": 15}, "interband_ε2": {"0.5 eV": 42, "0.75 eV": 24, "1 eV": 22, "1.25 eV": 17, "1.5 eV": 19, "2 eV": 14, "3 eV": 7.6, "5 eV": 4.7}, "plasmonic_quality_−ε1/ε2_at_633_nm": 0.21, "colour_CIELAB": {"L*": 76, "a*": 2, "b*": 3, "C*": 4}, "sunlight_absorbed_by_an_opaque_piece_percent": 49, "daylight_through_a_10_nm_film_percent": 36, "width_of_hyperbolic_range_eV": 0.0, "absorption_of_a_small_sphere_in_water_um2_per_um3": {"400 to 700 nm": 25, "700 to 1350 nm": 7.4}, "mean_interband_ε2_from_800_to_2500_nm": 22}, "ground_state": {"method": "r²SCAN", "program": "dft", "energy_above_hull_meV_per_atom": 51, "magnetic_order": "none"}, "notes_on_the_results": {"notes": ["The free electrons' plasma energy is 2.07 eV (2.6 along b, 1.8 along c and 1.6 perpendicular to the bc plane). The plasmon is given for light polarised in the direction in which the crystal conducts best. That polarisation's ε₁ first rises through zero at 1.21 eV, but with an ε₂ of 11 that is too damped to count as a plasmon. The lowest zero that is sharp, or has little loss, is the plasmon at 10.61 eV.", "Up to 8 eV, the mean ε₂ of the transitions between bands has a local peak of 6.1 at 4.1 eV. For light polarised in the direction in which the crystal conducts best, the ε₂ of the transitions between bands is already over 1 at 0.3 eV, the lowest energy that is looked at, so no onset is given. A clear window, in which it stays under 1 just above the plasmon, is looked for only where the plasmon lies under 5 eV.", "At 633 nm, by axis, ε is −9.9 + 15i at 9° from c, −1.6 + 20i nearly perpendicular to the bc plane and 2.1 + 9.5i along b. Depending on the polarisation, the reflectance runs from 38 to 63%, a contrast of 25 points.", "Between 0.5 and 5 eV, a small sphere of it in water absorbs with its most prominent peak at 3.42 eV, where its cross-section for each volume is 67 μm² per μm³ and ε is −1.6 + 3.4i for the polarisation that absorbs most. By 5 eV that cross-section has risen further, to 95. The sphere's plasmon needs ε₁ near −3.5 and a small ε₂.", "From 1.37 eV to 4.54 eV, ε₁ is negative for one polarisation and positive for another, and that is the widest of several such stretches. But to count as hyperbolic it has to be larger in size than ε₂ in both, and no such range is 0.05 eV wide. Within that stretch it comes nearest at 3.92 eV, where ε is −2.0 + 5.0i perpendicular to the ab plane and 2.0 + 6.0i along b."]}, "run_times": {"this_property": ["r²SCAN single point with independent-particle optics (9 atoms, 240 k-points, 156 bands, k·p interpolation between the k-points): 63 s on 16 vCPUs (AMD EPYC)."]}}